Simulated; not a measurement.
{"formula": "SiC", "crystal": "4H-SiC", "space_group": "P6_3mc", "property": "how much a point defect lowers the lattice thermal conductivity", "of": {"defect": "As between the atoms", "charge": 0, "unpaired_electrons": 1, "masses_amu": {"As": 74.9}, "1e20_per_cm3_as_percent_of_the_atoms": 0.1}, "series": ["Defects between the atoms in 4H-SiC, at a charge of 0, as scatterers of heat", "As between the atoms in 4H-SiC, at each charge, as a scatterer of heat", "As between the atoms in different crystals, at a charge of 0, as a scatterer of heat"], "method": {"programs": "VASP 6.6.1 for the forces, phono3py 4.13 for three-phonon scattering and the Boltzmann equation, FourPhonon 1.3 for four-phonon scattering, and our own scripts for the sum over the three lowest branches, isotope scattering (by Tamura's formula), relaxations, force constants and T-matrix", "steps": ["The defect's spin and starting structure were taken from a separate search of ours in VASP, among several structures.", "It was relaxed in r²SCAN in supercells of 72 and 256 sites, and from r²SCAN's structure in HSE06 and in PBEsol in 72, each at that method's own lattice constants, with its spin held. Since one k-point can distort a defect in the small supercell, r²SCAN relaxed it there with 3 symmetric ones, and the force that one alone then leaves was taken out of the other two methods' relaxations. Its distances and stretching constants are given for the large supercell in r²SCAN, and for the small one in the other two. ", "In each of those, force constants were calculated for the guest and its first neighbours, and for any far-moved or spin-bearing atoms and their neighbours, by moves of ±0.02 Å, with symmetry used for equivalent atoms. In r²SCAN's small supercell that was done for the nearest 21 atoms, out to about the second neighbours, and every method takes the outer ones' part from there. HSE06 and PBEsol take the change from the small supercell to the large one from r²SCAN. Further out, to about 8 Å, the change in the force constants comes from the defect's strain and the pure crystal's third-order constants.", "Each phonon's rate of scattering is the T-matrix's, which holds to all orders for one defect in an endless crystal (after Mingo and others, 2010). It's averaged over the defect's orientations, multiplied by the concentration, and added to the phonon's other rates. A rate that is given for a frequency is a weighted mean over the phonons within about 12% of it, each scaled to it as the fourth power (or within about 20% and as the square, for the pure crystal's). So near a sharp resonance it can be far from the rate at that very frequency. Mass and bonds interfere, so their separate parts don't add up to the whole. A resonance here is a frequency at which one scattering channel's phase shift rises through an odd multiple of π/2, where that channel scatters as strongly as it can. It may be sharp or very broad, and is counted only if the shift goes on by at least 0.1π before it falls back. The shifts are found with the crystal's spectrum smoothed over about 0.2% of its highest frequency, so a resonance that needs a sharper feature of that spectrum, such as a flat band's edge, isn't counted. In 200 tests on coarser grids of frequencies and wavevectors, 96% gave the same result within 3%. In the others the lowest resonance moved by up to 60%, or was found on only one grid.", "The pure crystal was relaxed in each method, at 0 K and with no thermal expansion. HSE06's was relaxed in r²SCAN with the hybrid's change in the forces and stress added, as found in a supercell of 72 atoms.", "Its harmonic force constants come from moving each atom by ±0.02 Å, in r²SCAN in a supercell of 256 atoms. HSE06's and PBEsol's are those, plus the method's own difference from r²SCAN in 72 atoms. Each supercell has one k-point, away from Γ, and a cutoff of 420 eV. The dipoles' long-range part has VASP's Born charges in PBEsol, and the electronic permittivity in r²SCAN from our DFT code. It's multiplied by 1.02 in HSE06 and 0.92 in PBEsol, as fitted to their distant force constants.", "Its third- and fourth-order constants were fitted to the forces in small, randomly shaken supercells, in r²SCAN and in PBEsol. HSE06 has no fit of its own. It takes r²SCAN's, with the third order multiplied by 1.03, the ratio of the two methods' cubic forces in one shaken supercell.", "The conductivity is the lattice's alone, with three-phonon, four-phonon and natural isotope scattering, and is a mean over directions unless one is named. Relaxation times were summed over a mesh of 3,703 wavevectors, except in the three lowest branches, which our own script summed over 6,000 distinct ones that crowd towards Γ. There the three- and four-phonon rates are interpolated, with the three-phonon ones near Γ calculated on meshes two and four times as fine. For longer waves than were calculated, both are taken to fall as the square of the frequency. What the full solution of the Boltzmann equation adds to the relaxation times' result was taken from a mesh of 1,125 wavevectors, and the tunnelling between branches was added."], "known_error": "This method missed our pass mark against measurements at 300 K. For 11 impurities that give few free carriers, r²SCAN's added thermal resistivity is typically off by a factor of 1.6, either way, where the mark was 1.5. The worst three are off by 2.5 to 3, and the conductivity itself typically by 22%. Of 21 pairs of their samples that differ clearly, 15 are in the right order. A twelfth impurity gave no result. No interstitial is in that check. The change in the force constants is cut off beyond the nearest atoms, in every method alike. Against r²SCAN's own forces for a frozen sound wave, on ten dopants, that put the bonds' part of the scattering off by about 10% in the middle of the acoustic band, and by a typical factor of 1.5 (2.7 at worst) at the lowest frequencies tested, either way. Against published calculations of 12 defects, r²SCAN's added resistivity is within 40% for nine. For three shallow dopants it's about two to four times smaller than theirs, which we haven't explained."}, "results": {"r²SCAN": {"mean_conductivity_at_300_K_W_per_m_K": {"pure": 412, "1e17 per cm³": 406, "1e18 per cm³": 368, "1e19 per cm³": 247, "1e20 per cm³": 104, "1e21 per cm³": 30.8}, "defects_per_cm3_that_lower_it_by": {"a tenth": 9.1e+17, "half": 1.8e+19}, "with_1e20_defects_per_cm3": {"fall_at_300_K_percent": 75, "added_thermal_resistivity_at_300_K_m_K_per_kW": 7.2, "conductivity_at_300_K_with_part_of_the_scattering_W_per_m_K": {"the change of the bonds alone, as if the guest had no mass": 124}, "other_conductivities_W_per_m_K": {"across c, at 300 K": {"pure": 438, "with_defects": 108}, "along c, at 300 K": {"pure": 360, "with_defects": 98.0}, "at 200 K": {"pure": 898, "with_defects": 153}, "at 400 K": {"pure": 260, "with_defects": 82.9}, "at 600 K": {"pure": 150, "with_defects": 61.6}, "with boundaries that limit free paths to 20 nm, at 300 K": {"pure": 32.1, "with_defects": 20.2}, "with boundaries that limit free paths to 100 nm, at 300 K": {"pure": 93.8, "with_defects": 35.5}, "with boundaries that limit free paths to 1000 nm, at 300 K": {"pure": 233, "with_defects": 52.5}}, "below_which_half_of_the_heat_is_carried_by_relaxation_times_at_300_K": {"frequency_THz": {"pure": 5.1}, "free_path_nm": {"pure": 700}}, "mean_scattering_rates_of_phonons_at_300_K_per_ns": {"2 THz": {"by_the_defects": 3.0, "by_their_bonds_alone": 2.2, "in_the_pure_crystal": 1.9}, "3 THz": {"by_the_defects": 33, "by_their_bonds_alone": 24, "in_the_pure_crystal": 6.6}, "4 THz": {"by_the_defects": 360, "by_their_bonds_alone": 290, "in_the_pure_crystal": 6.6}, "6 THz": {"by_the_defects": 370, "by_their_bonds_alone": 190, "in_the_pure_crystal": 22}, "8 THz": {"by_the_defects": 250, "by_their_bonds_alone": 220, "in_the_pure_crystal": 30}, "12 THz": {"by_the_defects": 160, "by_their_bonds_alone": 130, "in_the_pure_crystal": 100}}}, "lowest_resonance": {"frequency_THz": 4.1}, "the_guest's_neighbours": [{"to": "3 Si", "distance_Å": 2.2, "stretching_constant_eV_per_Å2": 15.0}, {"to": "1 Si", "distance_Å": 2.22, "stretching_constant_eV_per_Å2": 14.1}], "principal_stiffnesses_against_moving_that_atom_alone_eV_per_Å2": {"As": [20.5, 27.3, 29.9]}}, "HSE06": {"mean_conductivity_at_300_K_W_per_m_K": {"pure": 454, "1e17 per cm³": 447, "1e18 per cm³": 402, "1e19 per cm³": 267, "1e20 per cm³": 113, "1e21 per cm³": 33.3}, "defects_per_cm3_that_lower_it_by": {"a tenth": 8.3e+17, "half": 1.7e+19}, "with_1e20_defects_per_cm3": {"fall_at_300_K_percent": 75, "added_thermal_resistivity_at_300_K_m_K_per_kW": 6.7, "conductivity_at_300_K_with_part_of_the_scattering_W_per_m_K": {"the change of the bonds alone, as if the guest had no mass": 136}, "other_conductivities_W_per_m_K": {"across c, at 300 K": {"pure": 482, "with_defects": 116}, "along c, at 300 K": {"pure": 396, "with_defects": 107}, "at 200 K": {"pure": 973, "with_defects": 165}, "at 400 K": {"pure": 287, "with_defects": 89.5}, "at 600 K": {"pure": 165, "with_defects": 66.2}, "with boundaries that limit free paths to 20 nm, at 300 K": {"pure": 33.0, "with_defects": 20.6}, "with boundaries that limit free paths to 100 nm, at 300 K": {"pure": 98.2, "with_defects": 36.5}, "with boundaries that limit free paths to 1000 nm, at 300 K": {"pure": 251, "with_defects": 55.1}}, "below_which_half_of_the_heat_is_carried_by_relaxation_times_at_300_K": {"frequency_THz": {"pure": 5.1}, "free_path_nm": {"pure": 820}}, "mean_scattering_rates_of_phonons_at_300_K_per_ns": {"2 THz": {"by_the_defects": 2.4, "by_their_bonds_alone": 1.6, "in_the_pure_crystal": 1.8}, "3 THz": {"by_the_defects": 21, "by_their_bonds_alone": 13, "in_the_pure_crystal": 6.0}, "4 THz": {"by_the_defects": 200, "by_their_bonds_alone": 110, "in_the_pure_crystal": 5.9}, "6 THz": {"by_the_defects": 380, "by_their_bonds_alone": 220, "in_the_pure_crystal": 20}, "8 THz": {"by_the_defects": 260, "by_their_bonds_alone": 230, "in_the_pure_crystal": 30}, "12 THz": {"by_the_defects": 170, "by_their_bonds_alone": 140, "in_the_pure_crystal": 91}}}, "lowest_resonance": {"frequency_THz": 4.5}, "the_guest's_neighbours": [{"to": "2 Si", "distance_Å": 2.18, "stretching_constant_eV_per_Å2": 16.7}, {"to": "2 Si", "distance_Å": 2.2, "stretching_constant_eV_per_Å2": 15.3}], "principal_stiffnesses_against_moving_that_atom_alone_eV_per_Å2": {"As": [20.6, 27.8, 30.4]}}, "PBEsol": {"mean_conductivity_at_300_K_W_per_m_K": {"pure": 415, "1e17 per cm³": 409, "1e18 per cm³": 369, "1e19 per cm³": 248, "1e20 per cm³": 108, "1e21 per cm³": 33.2}, "defects_per_cm3_that_lower_it_by": {"a tenth": 8.8e+17, "half": 1.9e+19}, "with_1e20_defects_per_cm3": {"fall_at_300_K_percent": 74, "added_thermal_resistivity_at_300_K_m_K_per_kW": 6.8, "conductivity_at_300_K_with_part_of_the_scattering_W_per_m_K": {"the change of the bonds alone, as if the guest had no mass": 137}, "other_conductivities_W_per_m_K": {"across c, at 300 K": {"pure": 440, "with_defects": 110}, "along c, at 300 K": {"pure": 363, "with_defects": 106}, "at 200 K": {"pure": 888, "with_defects": 161}, "at 400 K": {"pure": 262, "with_defects": 84.7}, "at 600 K": {"pure": 151, "with_defects": 61.8}, "with boundaries that limit free paths to 20 nm, at 300 K": {"pure": 31.6, "with_defects": 19.6}, "with boundaries that limit free paths to 100 nm, at 300 K": {"pure": 92.0, "with_defects": 34.2}, "with boundaries that limit free paths to 1000 nm, at 300 K": {"pure": 230, "with_defects": 52.6}}, "below_which_half_of_the_heat_is_carried_by_relaxation_times_at_300_K": {"frequency_THz": {"pure": 4.9}, "free_path_nm": {"pure": 850}}, "mean_scattering_rates_of_phonons_at_300_K_per_ns": {"2 THz": {"by_the_defects": 2.3, "by_their_bonds_alone": 1.3, "in_the_pure_crystal": 2.2}, "3 THz": {"by_the_defects": 18, "by_their_bonds_alone": 7.9, "in_the_pure_crystal": 6.0}, "4 THz": {"by_the_defects": 200, "by_their_bonds_alone": 36, "in_the_pure_crystal": 5.8}, "6 THz": {"by_the_defects": 390, "by_their_bonds_alone": 280, "in_the_pure_crystal": 23}, "8 THz": {"by_the_defects": 230, "by_their_bonds_alone": 220, "in_the_pure_crystal": 35}, "12 THz": {"by_the_defects": 170, "by_their_bonds_alone": 140, "in_the_pure_crystal": 100}}}, "lowest_resonance": {"frequency_THz": 4.4}, "the_guest's_neighbours": [{"to": "2 Si", "distance_Å": 2.19, "stretching_constant_eV_per_Å2": 15.5}, {"to": "2 Si", "distance_Å": 2.21, "stretching_constant_eV_per_Å2": 14.0}], "principal_stiffnesses_against_moving_that_atom_alone_eV_per_Å2": {"As": [18.9, 25.2, 27.5]}}}, "agreement": "At 300 K, 1e20 of these defects per cm³ lower the mean conductivity by 75% in r²SCAN, 75% in HSE06 and 74% in PBEsol. So the methods agree closely on the added resistivity, whose largest value is 1.07 times the smallest. The lowest resonance is at 4.1 THz in r²SCAN, 4.5 THz in HSE06 and 4.4 THz in PBEsol.", "structure": {"host": {"cell_in_Å": {"r²SCAN": {"a": 3.076, "c": 10.071}, "HSE06": {"a": 3.069, "c": 10.048}, "PBEsol": {"a": 3.079, "c": 10.08}}, "sites_in_r²SCAN": [["Si", "2a", 0.0, 0.0, 0.0], ["Si", "2b", 0.3333, 0.6667, 0.25], ["C", "2a", 0.0, 0.0, 0.1874], ["C", "2b", 0.3333, 0.6667, 0.4381]], "starting_structure": "a calculated one from the Alexandria database"}, "the_guest's_place_in_r²SCAN_as_fractions_of_the_cell": [0.296, 0.624, 0.439], "nearby_atoms_in_r²SCAN_in_Å_from_the_guest_with_x_along_a_and_y_in_the_plane_of_a_and_b": [["As", 0.0, 0.0, 0.0], ["Si", 0.32, -1.99, 0.88], ["Si", -1.75, 1.12, 0.71], ["Si", 0.04, 0.09, -2.21], ["Si", 1.78, 1.12, 0.71], ["C", -1.83, -2.08, -0.42], ["C", -1.05, -2.93, 0.36], ["C", -1.52, 1.01, 2.55], ["C", 0.07, -1.7, -2.66], ["C", 1.76, -2.63, -0.01], ["C", 0.13, -1.69, 2.68], ["C", 3.17, 0.11, -0.01], ["C", -1.52, 1.02, -2.6], ["C", -1.51, 2.81, -0.01], ["C", -3.18, 0.22, -0.03], ["C", 1.62, 1.01, 2.57], ["C", 1.6, 1.02, -2.59], ["C", 1.62, 2.82, -0.01]]}, "notes": {"on all the methods": ["These values are for this defect alone, spread at random, with no clusters or precipitates. The higher concentrations may be far more than the crystal can dissolve.", "Scattering by the defect's spin, or by its hopping between equivalent distortions, is left out.", "Spin–orbit coupling is left out.", "In r²SCAN, the added resistivity at 1e20 per cm³ changes by 4.9% without the finest mesh of wavevectors, by relaxation times, and by 1.8% if the second neighbours' own force constants come from the strain alone.", "In the small supercell, one k-point leaves a force of up to 0.19 eV/Å in r²SCAN on the structure that was relaxed with several. So the defect feels its periodic images strongly there, and the other methods' differences from r²SCAN are less sure.", "The pure crystal's own force constants and scattering rates were calculated once beforehand, in 392 core-hours, which the runs below leave out."]}, "run_times": ["r²SCAN relaxation in VASP, 5 runs (73 to 257 atoms): 353 to 3,347 s each on 32 vCPUs (AMD EPYC).", "r²SCAN relaxation in VASP (73 atoms): 93 s on 16 vCPUs (Intel Xeon).", "r²SCAN force constants in VASP, 5 runs (73 atoms): 337 to 1,716 s each on 16 vCPUs (AMD EPYC, Intel Xeon).", "the change in the force constants, and the supercell's stability, 8 runs: 1 to 2 s each on 4 vCPUs (AMD EPYC).", "r²SCAN force constants in VASP, 12 runs (257 atoms): 2,319 to 7,026 s each on 32 vCPUs (AMD EPYC, Intel Xeon).", "the change in the force constants, matched between the supercells, 3 runs: 2 s each on 4 vCPUs (AMD EPYC).", "the T-matrix, and the Boltzmann equation in phono3py, 3 runs: 219 to 268 s each on 16 vCPUs (AMD EPYC, Intel Xeon).", "the scattering's phase shifts, for any resonances, 3 runs: 68 to 85 s each on 16 vCPUs (AMD EPYC, Intel Xeon).", "HSE06 relaxation in VASP (73 atoms): 650 s on 16 vCPUs (Intel Xeon).", "HSE06 single point, with the orbitals' phases, in VASP (73 atoms): 244 s on 16 vCPUs (Intel Xeon).", "HSE06 force constants in VASP, 6 runs (73 atoms): 1,614 to 2,358 s each on 16 vCPUs (AMD EPYC, Intel Xeon).", "PBEsol relaxation in VASP (73 atoms): 490 s on 16 vCPUs (AMD EPYC).", "PBEsol force constants in VASP (73 atoms): 2,917 s on 16 vCPUs (AMD EPYC)."]}